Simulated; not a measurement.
{"formula": "Sr3Mg2In4", "space_group": "C2/m", "property": "electric field gradients and quadrupole couplings", "method": {"name": "r²SCAN", "program": "dft", "known_error": "In our tests on 74 crystals, 83 quadrupole couplings of various elements lay typically 10% from the measured ones, and within 25% four times in five, though small ones can be far off."}, "notes": ["The gradients are for atoms at rest. Vzz is the tensor's principal value of largest size. A coupling is the size of eQVzz/h, for the isotope's tabulated quadrupole moment Q (Stone, IAEA, INDC(NDS)-0833, 2021). A site's number counts its element's sites in the structure's order.", "Spin–orbit coupling is left out, which can move the gradients at and beside In. In our tests it moved some heavy elements' by next to nothing, and Bi's in Bi₂Se₃ by over half."], "caution": "Some of these results are doubtful; see the notes after them.", "structure": {"cell": {"a": 12.24, "b": 5.007, "c": 9.699, "beta": 109.91}, "sites": [["Sr", "2a", 0, 0, 0], ["Sr", "4i", 0.3626, 0, 0.314], ["Mg", "4i", 0.3333, 0, 0.6635], ["In", "4i", 0.0792, 0, 0.4093], ["In", "4i", 0.2712, 0, 0.9313]], "relaxed_in": "r²SCAN", "starting_structure": "a calculated one from the Alexandria database"}, "values": {"sites": {"Sr1": {"Vzz_1e21_V_per_m2": -2.83, "asymmetry": 0.25, "isotope": "87Sr", "quadrupole_coupling_size_MHz": 20.9, "highest_NQR_line_MHz": 3.47}, "Sr2": {"Vzz_1e21_V_per_m2": 2.99, "asymmetry": 0.19, "isotope": "87Sr", "quadrupole_coupling_size_MHz": 22.0, "highest_NQR_line_MHz": 3.66}, "Mg": {"Vzz_1e21_V_per_m2": 1.1, "asymmetry": 0.54, "isotope": "25Mg", "quadrupole_coupling_size_MHz": 5.29, "highest_NQR_line_MHz": 1.51}, "In1": {"Vzz_1e21_V_per_m2": 11.0, "asymmetry": 0.97, "isotope": "115In", "quadrupole_coupling_size_MHz": 205, "highest_NQR_line_MHz": 31.4}, "In2": {"Vzz_1e21_V_per_m2": 8.34, "asymmetry": 0.5, "Vzz_axis": "at 86° to its shortest bond (to Mg)", "isotope": "115In", "quadrupole_coupling_size_MHz": 156, "highest_NQR_line_MHz": 25.4}}}, "ground_state": {"method": "r²SCAN", "program": "dft", "energy_above_hull_meV_per_atom": 31, "magnetic_order": "none"}, "notes_on_the_results": {"notes": ["By Löwdin's projections, In1's p orbital along the axis of Vzz holds 0.84 electrons, and the two across it 0.96 each on average; In2's p orbital along the axis of Vzz holds 0.81 electrons, and the two across it 0.84 each on average. These counts move charge from anions to cations, so they compare only between sites with like neighbours, and to about 0.03 electron. In our tests an imbalance of under 0.2 electron followed the gradient poorly.", "At Sr1, Sr2 and Mg, a coarser mesh of k-points may change the gradient by up to a quarter, or by 0.04 × 10²¹ V/m² where it is small.", "Where the asymmetry is near 1, Vzz's sign and axis say little.", "The remaining notes are on the crystal's structure and ground state.", "The crystal's relaxation moved far from the starting structure."]}, "run_times": {"this_property": ["r²SCAN single point with electric field gradients, 2 runs (9 atoms): 18 s (768 k-points) and 24 s (1,512 k-points) on 16 vCPUs (AMD EPYC).", "r²SCAN single point (9 atoms, 375 k-points): 17 s on 16 vCPUs (AMD EPYC).", "Together these used 16 vCPU-minutes."]}}